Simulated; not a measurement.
{"formula": "ZnCr3(SO4)6", "space_group": "R3", "property": "Bader charges", "method": {"name": "r²SCAN+U (U = 1 eV on Cr), with Bader's analysis of the density", "program": "our DFT code", "known_error": "In our tests on over 100 crystals, our DFT code's and VASP's mean charges of an element differed by 0.01 e in the median, and by about 0.3 e at most, in perchlorates, where our DFT code's match a calculation with all the electrons."}, "notes": ["Sites are numbered by element in the order of the structure's list, and are given only where an element's atoms differ by 0.05 e or more.", "A Bader charge is not an oxidation state: in a salt it's usually smaller, and in an alloy it also counts how the atoms share the space.", "Our own script averages the atoms' charges, and gives any maximum of the density on a bond between two like atoms of a non-metal or metalloid to those atoms.", "Electrons between the atoms, as in an electride, count as an atom's unless the density has a maximum there.", "The remaining notes are on the crystal's structure and ground state.", "r²SCAN+U can choose the wrong magnetic order, or give one to a crystal that really has none."], "caution": "The crystal's structure or ground state is in some doubt; see the notes after the results.", "structure": {"cell": {"a": 8.155, "c": 22.097}, "sites": [["Zn", "3a", 0, 0, -0.0019], ["Cr", "3a", 0, 0, 0.2072], ["Cr", "3a", 0, 0, 0.4946], ["Cr", "3a", 0, 0, 0.7007], ["S", "9b", 0.0009, 0.7098, 0.1006], ["S", "9b", 0.0529, 0.3779, 0.2681], ["O", "9b", 0.047, 0.8315, 0.4438], ["O", "9b", 0.0854, 0.8602, 0.7505], ["O", "9b", 0.0869, 0.8526, 0.0536], ["O", "9b", 0.1421, 0.6874, 0.825], ["O", "9b", 0.1478, 0.4611, 0.2101], ["O", "9b", 0.1619, 0.4669, 0.9302], ["O", "9b", 0.1853, 0.4255, 0.6138], ["O", "9b", 0.1992, 0.4441, 0.317]], "relaxed_in": "r²SCAN+U (U = 1 eV on Cr)", "starting_structure": "a calculated one from the Materials Project"}, "values": {"mean_charges_e": {"Zn": 1.53, "Cr": 2.08, "S": 4.14, "O": -1.36}, "charges_of_unlike_sites_e": {"Cr1": 2.05, "Cr2": 2.08, "Cr3": 2.11, "O1": -1.34, "O2": -1.33, "O3": -1.38, "O4": -1.38, "O5": -1.38, "O6": -1.34, "O7": -1.39, "O8": -1.33}, "mean_basin_volumes_Å3": {"Zn": 8.4, "Cr": 7.4, "S": 3.4, "O": 14.9}}, "ground_state": {"method": "r²SCAN+U", "program": "our DFT code", "energy_above_hull_meV_per_atom": 18, "magnetic_order": "ferromagnetic"}, "notes_on_the_results": {"notes": ["The basins leave out 4% of the cell, where the density is under 0.001 electrons per bohr³.", "The remaining notes are on the crystal's structure and ground state.", "The ground state's Fermi level lies about 0.1 eV below a gap of about 2.7 eV, with 1 hole between them for every 34 atoms. A functional without exact exchange, or a high symmetry, can spread out a carrier that the real crystal traps.", "The crystal comes out as a metal with its U, which suits insulators: a U favours moments, and an order of charges or orbitals that would open a gap can be missed."]}, "run_times": {"this_property": ["Our DFT code, r²SCAN+U single point with Bader charges (34 atoms, 6×6×6 k-mesh, spin-polarised): 3.0 min on 16 vCPUs (AMD EPYC)."]}}